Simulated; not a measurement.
{"formula": "SrCu2O2", "space_group": "I4_1/amd", "property": "point defect", "of": {"defect": "interstitial H"}, "method": {"name": "DD-RSH-CAM supercell at one k-point, with the atoms held where r²SCAN left them after a search in PBEsol, and corrected for its size", "program": "VASP 6.6.1, with our DFT code for the band gap and the permittivities, and pydefect 0.10.1 for the correction", "known_error": "Hydrogen's levels were 0.13 eV from measured ones on average in eight semiconductors, though in wide gaps it came out deep where a shallow state is also seen."}, "notes": ["Charges from +1 to −1 were calculated, in a supercell of 50 atoms whose images lie 9.8 Å apart. There, at one mean-value k-point, away from Γ, VASP relaxed eleven defect structures with PBEsol, and then, with r²SCAN, the best at each charge that the defect held. A relaxation stops, often at its first step in the second functional, once it is predicted to gain under 4 meV more in the first or 8 meV in the second, and that gain is counted. One that runs out of steps may have up to 50 meV left. The size correction (after Kumagai and Oba) uses a static permittivity of 8.8 to 15.9 by axis.", "Only its likeliest places were calculated, so a lower one may have been missed. Only the nearest neighbours are listed, so longer bonds may be left out.", "The remaining notes are on the crystal's structure and ground state.", "r²SCAN binds monovalent Cu in oxides too weakly against divalent Cu and the metal, by about 0.1 eV for each Cu atom in our test against measurement. So it makes Cu₂O unstable against CuO and Cu, though the real one is stable.", "r²SCAN puts Cu's and Ag's filled d levels too high, so such a compound's gap is typically 0.8 to 1.5 eV too narrow, and can close."], "structure": {"origin_choice": 2, "cell": {"a": 5.459, "c": 9.795}, "sites": [["Sr", "4a", 0, 0.75, 0.125], ["Cu", "8d", 0, 0, 0.5], ["O", "8e", 0, 0.25, 0.1251]], "relaxed_in": "r²SCAN", "starting_structure": "a calculated one from the Materials Project"}, "values": {"host_band_gap_eV": 4.19, "stable_charges": [1, 0, -1], "transition_levels": [{"charges": "+1/0", "above_valence_band_eV": 2.43, "below_conduction_band_eV": 1.77}, {"charges": "0/-1", "above_valence_band_eV": 2.7, "below_conduction_band_eV": 1.49}]}, "ground_state": {"method": "r²SCAN", "program": "our DFT code", "energy_above_hull_meV_per_atom": 29, "magnetic_order": "none"}, "notes_on_the_results": {"notes": ["VASP then ran DD-RSH-CAM on three of the defect's structures and on the perfect cell, with the atoms held. Those are the states that were stable in r²SCAN or might become so, and the hybrid hasn't tested any other charge. The valence-band top is the perfect cell's highest level, moved by r²SCAN's step from its k-point to the true top, and the gap of 4.2 eV is DD-RSH-CAM's by our DFT code. DD-RSH-CAM's share of exact exchange falls from 100% at short range to 18% at long range, which is the inverse of the crystal's electronic permittivity, and is half way between at 0.4 Å. In our tests DD-RSH-CAM gives Cu₂O its measured gap, but makes those of CuCl, CuBr and CuI 0.5 to 0.8 eV too wide.", "As the Fermi level rises through the gap, the defect's charge goes from +1 to 0, then −1. (+1/0) lies 2.43 eV above the valence-band top and 1.77 eV below the conduction-band bottom. (0/−1) lies 2.70 eV above the valence-band top and 1.49 eV below the conduction-band bottom.", "Counting from the valence-band top, the study from r²SCAN's energies, in HSE06's gap of 3.2 eV, has (+1/0) at 1.83 eV; (0/−1) at 2.15 eV. That puts (+1/0) 1.36 eV and (0/−1) 1.04 eV below HSE06's conduction-band bottom.", "At a charge of +1, it has 1 O at 0.99 Å, and one Cu atom has moved 1.1 Å away from it. At a charge of 0, with one unpaired electron and 70% of the atoms' spin on two Cu, it has 2 Cu at 1.65 Å. At a charge of −1, it has 1 Cu at 1.60 Å and 2 Sr at 2.20 Å."]}, "run_times": {"this_property": ["Our DFT code, r²SCAN DFPT permittivity and Born charges with their ground state (10 atoms, 5×5×5 k-mesh, further k-points of its own for the field's response): 13 s on 16 vCPUs (AMD EPYC).", "Our DFT code, RPA@r²SCAN dielectric matrix at one q-point with its ground state (10 atoms, 4 k-points, 1,310 empty bands, 150 eV screening cutoff): 11 s on 16 vCPUs (AMD EPYC).", "Our DFT code, DD-RSH-CAM single point (10 atoms, 75 k-points): 26 s on 16 vCPUs (AMD EPYC).", "Our DFT code, r²SCAN single point (10 atoms, 75 k-points): 5 s on 4 vCPUs (Intel Xeon Platinum 8488C).", "Our DFT code, HSE06 single point (10 atoms, 75 k-points): 12 s on 16 vCPUs (AMD EPYC).", "Our DFT code, r²SCAN single point with band energies (10 atoms, 147 k-points, bands at 4 k-points): 7 s on 4 vCPUs (AMD EPYC).", "Our DFT code, r²SCAN DFPT Γ-point phonons, permittivity and Born charges with their ground state (10 atoms, 5×5×5 k-mesh, further k-points of its own for the field's response): 24 s on 16 vCPUs (AMD EPYC).", "pydefect, finite-size charge corrections, 13 runs: 2 to 5 s each on 4 vCPUs, summing to 35 s.", "Its runs, timed or not, include those on the perfect crystal, and the semilocal search for the defect's structures."]}}